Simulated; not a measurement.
{"formula": "Ba2CuSi2O7", "space_group": "P-42_1m", "property": "effective masses", "method": {"name": "r²SCAN without spin–orbit coupling or phonons, as the bare bands' conductivity masses, averaged over each edge's carriers at 300 K", "program": "The DFT code and BoltzTraP2 26.3.1"}, "notes": ["A carrier's mass is the harmonic mean over directions.", "The distance to the next band is the least at one k-point, among the states within 0.1 eV of the edge.", "The moments are held in their order, which a real crystal may have lost at 300 K. Another order, even of nearly the same energy, can halve or double a heavy mass.", "Values are capped at 50 mₑ. A heavier mass is only rough, and the interpolation's noise can make it far too light.", "The remaining notes are on the crystal's structure and ground state.", "r²SCAN can choose the wrong magnetic order, or give one to a crystal that really has none."], "caution": "Some of these results are doubtful; see the notes after them.", "values": {"electron_mass_mₑ": "over 50", "electron_masses_by_direction_mₑ": {"in the ab plane": "over 50", "along c": "over 50"}, "electron_density_of_states_mass_mₑ": 26, "effective_density_of_conduction_states_at_300_K_per_cm3": 3.4e+21, "conduction_bottom_at": "A", "distance_to_the_next_conduction_band_of_its_spin_eV": 2.51, "hole_mass_mₑ": 4.7, "hole_masses_by_direction_mₑ": {"in the ab plane": 3.1, "along c": "over 50"}, "hole_density_of_states_mass_mₑ": 9.0, "effective_density_of_valence_states_at_300_K_per_cm3": 6.8e+20, "valence_top_at": "R", "distance_to_the_next_valence_band_of_its_spin_eV": 0.0}, "structure": {"cell": {"a": 8.33, "c": 5.282}, "sites": [["Ba", "4e", 0.1671, 0.6671, 0.4916], ["Cu", "2a", 0, 0, 0], ["Si", "4e", 0.3658, 0.8658, 0.0235], ["O", "2c", 0, 0.5, 0.8718], ["O", "4e", 0.3662, 0.8662, 0.7202], ["O", "8f", 0.0789, 0.1974, 0.8459]], "relaxed_in": "r²SCAN", "starting_structure": "a measured one from the Crystallography Open Database"}, "ground_state": {"method": "r²SCAN", "program": "dft", "energy_above_hull_meV_per_atom": 25, "magnetic_order": "antiferromagnetic"}, "notes_on_the_results": {"notes": ["Electrons, whose edge lies at A: 160 mₑ in the ab plane and 230 along c, with a harmonic mean of 180. Their density-of-states mass, with all bands and valleys, is 26.5 mₑ. At the edge's own wavevector, the next band of its spin lies 3.70 eV higher. Among the states within 0.1 eV of the edge, that vertical distance falls to about 2.51 eV.", "Holes, whose edge lies at R: 3.14 mₑ in the ab plane and 140 along c, with a harmonic mean of 4.65. Their density-of-states mass, with all bands and valleys, is 9.05 mₑ. At the edge's own wavevector, the next band of its spin lies 0.23 eV lower. Among the states within 0.1 eV of the edge, that vertical distance falls to zero.", "The gap of these bands, 1.56 eV, is well under HSE06's, 3.92, but HSE06 can overstate the gaps of such compounds, so either may be the nearer.", "The remaining notes are on the crystal's structure and ground state.", "Without a U, the gap in r²SCAN of a compound with moments on an open d shell can be several times too narrow."], "on_the_method": {"known_error": "We have no test on magnets or on bands as narrow as its electrons' and holes', whose masses depend strongly on the functional, and whose real carriers often hop as small polarons."}}, "run_times": {"this_property": ["r²SCAN single point with band energies, 6 runs (24 atoms, 175 k-points, spin-polarised): from 72 s (bands at 1 k-point) to 3.3 min (bands at 320 k-points) on 16 vCPUs, summing to 16 min.", "BoltzTraP2, band interpolation and Boltzmann transport (24 atoms, 10 bands, 429 irreducible k-points): 5 s on 4 vCPUs (Intel Xeon).", "Together these used 4.2 vCPU-hours."]}}